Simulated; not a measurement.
{"formula": "Pd5TlSe", "space_group": "P4/mmm", "property": "relaxed structure and formation energy", "method": {"name": "r²SCAN", "program": "dft", "known_error": "On alloys and other crystals with few anions or none in our tests, it missed measured formation enthalpies by 0.05 eV per atom and volumes by 1.5% on average. Its competing phases and elements may have used one too. Put on one zero, their energies agreed within 0.13 meV per atom in nine of ten, but about one magnetic run in fifty ended in another state."}, "notes": ["A learned potential took the relaxation's first steps, and DFT finished it. No distortion of lower symmetry was looked for, except any that an order of spins or orbitals brings, so the crystal may be unstable against one.", "The values with spin–orbit coupling rest on a further run, with no atom moved. All the others leave it out.", "The hull is built from a list of measured and predicted phases of these elements, in the same method. Most of those were relaxed by a learned potential and then loosely by DFT, which in a few left the potential's cell as it was.", "In our tests the cohesive energies of 22 transition metals missed by 0.4 eV per atom on average, and a compound carries its elements' errors in proportion.", "Without spin–orbit coupling, which lowers free atoms of Tl, Pb, Bi and Po, the cohesive energy is too high.", "The states at the Fermi level are averaged over about 0.1 eV.", "A label such as Pd1 counts that element's sites, in the structure's order.", "Our list of phases has no other structure of this formula, so none was compared."], "values": {"formation_energy_eV_per_atom": -0.258, "energy_above_hull_meV_per_atom": 3, "cohesive_energy_eV_per_atom": 3.85, "band_gap_eV": 0.0, "states_at_fermi_level_per_eV_per_atom": 0.45, "unenhanced_sommerfeld_coefficient_mJ_per_K2_per_mol_of_atoms": 1.07, "density_g_per_cm3": 11.47, "volume_Å3_per_atom": 16.86, "magnetic_order": "none", "formation_energy_with_spin_orbit_eV_per_atom": -0.256, "band_gap_with_spin_orbit_eV": 0.0, "states_at_fermi_level_with_spin_orbit_per_eV_per_atom": 0.46, "dimensions_of_bonding": 3, "is_polar": false, "nearest_neighbours_Å": {"Pd–Se": 2.55, "Pd–Pd": 2.87, "Pd–Tl": 2.87}, "neighbours": {"Pd1": "8 Pd at 2.87 Å and 4 Tl at 2.88 Å [cuboctahedron]", "Pd2": "2 Se at 2.55 Å (106° apart), 7 Pd (2 at 2.87, 4 at 2.88 and 1 at 3.07 Å) and 2 Tl at 2.87 Å", "Tl": "12 Pd (8 at 2.87 and 4 at 2.88 Å) [cuboctahedron]", "Se": "8 Pd at 2.55 Å [SePd₈ cube]"}, "lowest_mixture_of_other_formulas": [{"formula": "Pd3Tl", "space_group": "I4/mmm", "share_of_atoms": 0.571, "formation_energy_eV_per_atom": -0.248, "structure_is_from": "the Materials Project"}, {"formula": "Pd7Se4", "space_group": "P2_12_12", "share_of_atoms": 0.349, "formation_energy_eV_per_atom": -0.302, "structure_is_from": "the Materials Project"}, {"formula": "Pd4Se", "space_group": "P-42_1c", "share_of_atoms": 0.079, "formation_energy_eV_per_atom": -0.174, "structure_is_from": "the Materials Project"}], "energy_above_that_mixture_meV_per_atom": 3}, "structure": {"cell": {"a": 4.071, "c": 7.121}, "sites": [["Pd", "1a", 0, 0, 0], ["Pd", "4i", 0, 0.5, 0.2843], ["Tl", "1c", 0.5, 0.5, 0], ["Se", "1b", 0, 0, 0.5]], "relaxed_in": "r²SCAN", "before_relaxation": {"source": "a calculated one from the Materials Project", "space_group": "P4/mmm", "cell": {"a": 4.072, "c": 7.146}, "sites": [["Pd", "1a", 0, 0, 0], ["Pd", "4i", 0, 0.5, 0.284], ["Tl", "1c", 0.5, 0.5, 0], ["Se", "1b", 0, 0, 0.5]]}}, "notes_on_the_results": {"notes": ["The formation energy is relative to fcc Pd (ferromagnetic in r²SCAN, unlike the real metal; the moments lower it by about 10 meV per atom), hcp Tl and trigonal Se.", "The relaxed crystal is itself among the listed phases, one from the Materials Project, and the Materials Project or the COD lists a sample in its space group.", "No lower state came from starting with parallel spins."]}, "run_times": {"relaxation_and_ground_state": ["r²SCAN single point, 5 runs (7 atoms): from 8 s (72 k-points, spin-polarised) to 16 s (720 k-points) on 4 vCPUs (AMD EPYC), summing to 51 s.", "r²SCAN relaxation (7 atoms, 384 k-points, 4 steps): 15 s on 4 vCPUs (AMD EPYC).", "r²SCAN single point with band energies (7 atoms, 384 k-points, bands at 175 k-points): 18 s on 4 vCPUs (AMD EPYC).", "r²SCAN single point with density of states (7 atoms, 144 k-points, 1,152-point k-mesh for the density of states): 11 s on 4 vCPUs (AMD EPYC).", "r²SCAN+SOC single point with density of states (7 atoms, 144 k-points, 1,152-point k-mesh for the density of states): 14 s on 16 vCPUs (AMD EPYC).", "Together these used 10 vCPU-minutes."]}}